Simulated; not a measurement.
{"formula": "Ba2Pt6SnP", "space_group": "C2/m", "property": "Mössbauer parameters", "of": {"nucleus": "119Sn"}, "method": {"name": "r²SCAN", "program": "dft", "known_error": "In our tests its isomer shifts missed 27 measured ones by 0.12 mm/s on average, and its splittings were typically a quarter off, and too large for tin(II)."}, "notes": ["The parameters are for atoms at rest. Velocities are for the γ ray of 23.87 keV. The splitting has the sign of eQVzz, for the excited level's tabulated quadrupole moment Q of −132 mb (Stone, IAEA, INDC(NDS)-0833, 2021).", "The isomer shift is against CaSnO₃ or SnO₂, from the density at the nucleus by a straight line that is fitted to the measured shifts of 27 sites. How well it ranks similar crystals hasn't been tested.", "Spin–orbit coupling is left out, which can move the gradients at and beside Pt and Sn. In our tests it moved some heavy elements' by next to nothing, and Bi's in Bi₂Se₃ by over half."], "structure": {"cell": {"a": 11.906, "b": 5.785, "c": 7.999, "beta": 126.23}, "sites": [["Ba", "4i", 0.2597, 0, 0.8236], ["Pt", "4i", 0.255, 0, 0.3587], ["Pt", "8j", 0.0414, 0.2459, 0.3141], ["Sn", "2a", 0, 0, 0], ["P", "2d", 0, 0.5, 0.5]], "relaxed_in": "r²SCAN", "starting_structure": "a calculated one from the Alexandria database"}, "values": {"sites": {"Sn": {"isomer_shift_mm_per_s": 1.42, "quadrupole_splitting_mm_per_s": 1.12, "Vzz_1e21_V_per_m2": -13.5, "asymmetry": 0.05, "Vzz_axis": "at 39° to its shortest bond (to Pt)"}}}, "ground_state": {"method": "r²SCAN", "program": "dft", "energy_above_hull_meV_per_atom": 47, "magnetic_order": "none"}, "notes_on_the_results": {"notes": ["By Löwdin's projections, Sn's valence shell holds 1.30 s and 2.88 p electrons, of which the p orbital along the axis of Vzz holds 1.04 electrons, and the two across it 0.92 each on average. These counts move charge from anions to cations, so they compare only between sites with like neighbours, and to about 0.03 electron. In our tests an imbalance of under 0.2 electron followed the gradient poorly. In a few test crystals an s electron was worth about +3.6 mm/s of shift, and a p electron −0.4."]}, "run_times": {"this_property": ["r²SCAN single point with electric field gradients, 2 runs (10 atoms): 30 s (864 k-points) and 53 s (1,764 k-points) on 16 vCPUs (Intel Xeon).", "r²SCAN single point (10 atoms, 400 k-points): 9 s on 16 vCPUs (AMD EPYC).", "Together these used 25 vCPU-minutes."]}}